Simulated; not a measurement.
{"formula": "Y2AgSn", "space_group": "P2_1/m", "property": "Mössbauer parameters", "of": {"nucleus": "119Sn"}, "method": {"name": "r²SCAN", "program": "dft", "known_error": "In our tests its isomer shifts missed 27 measured ones by 0.12 mm/s on average, and its splittings were typically a quarter off, and too large for tin(II)."}, "notes": ["The parameters are for atoms at rest. Velocities are for the γ ray of 23.87 keV. The splitting has the sign of eQVzz, for the excited level's tabulated quadrupole moment Q of −132 mb (Stone, IAEA, INDC(NDS)-0833, 2021).", "The hyperfine field rests on the calculated magnetic order, leaves out its orbital and dipolar parts, and isn't given as a value. At Sb in Pd₂MnSb it was 15% too large (Phys. Rev. C 13, OSTI 7362589).", "The isomer shift is against CaSnO₃ or SnO₂, from the density at the nucleus by a straight line that is fitted to the measured shifts of 27 sites. How well it ranks similar crystals hasn't been tested.", "Spin–orbit coupling is left out, which can move the gradients at and beside Sn. In our tests it moved some heavy elements' by next to nothing, and Bi's in Bi₂Se₃ by over half.", "The gradients are those of the magnetic state, whose order, uneven filling of the orbitals or slight distortion can give a site a gradient or an asymmetry that the structure's symmetry forbids.", "The remaining notes are on the crystal's structure and ground state.", "r²SCAN can give a metal moments that are too large, or that the real one lacks, and can choose the wrong order."], "values": {"sites": {"Sn": {"isomer_shift_mm_per_s": 1.77, "quadrupole_splitting_mm_per_s": 0.1, "Vzz_1e21_V_per_m2": -1.15, "asymmetry": 0.42, "Vzz_axis": "towards a neighbouring Y", "contact_hyperfine_field_T": null}}}, "structure": {"cell": {"a": 6.19, "b": 4.539, "c": 7.923, "beta": 108.99}, "sites": [["Y", "2e", 0.2037, 0.25, 0.4352], ["Y", "2e", 0.2014, 0.25, 0.914], ["Ag", "2e", 0.6539, 0.25, 0.2869], ["Sn", "2e", 0.6595, 0.25, 0.7917]], "relaxed_in": "r²SCAN", "starting_structure": "a calculated one from the Alexandria database"}, "ground_state": {"method": "r²SCAN", "program": "dft", "energy_above_hull_meV_per_atom": 49, "magnetic_order": "ferromagnetic"}, "notes_on_the_results": {"notes": ["At Sn the calculation gives a contact hyperfine field of −1.8 T, counted as positive along the crystal's net spin moment.", "By Löwdin's projections, Sn's valence shell holds 1.40 s and 3.51 p electrons, of which the p orbital along the axis of Vzz holds 1.17 electrons, and the two across it 1.17 each on average. These counts move charge from anions to cations, so they compare only between sites with like neighbours, and to about 0.03 electron. In our tests an imbalance of under 0.2 electron followed the gradient poorly. In a few test crystals an s electron was worth about +3.6 mm/s of shift, and a p electron −0.4."]}, "run_times": {"this_property": ["r²SCAN single point with electric field gradients, 2 runs (8 atoms, spin-polarised): 63 s (864 k-points) and 2.3 min (1,836 k-points) on 16 vCPUs (AMD EPYC).", "r²SCAN single point (8 atoms, 480 k-points, spin-polarised): 31 s on 16 vCPUs (AMD EPYC).", "Together these used 62 vCPU-minutes."]}}